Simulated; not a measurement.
{"formula": "Fe2Ni5Pt2", "space_group": "C2/m", "property": "band gap", "method": {"name": "HSE06, without phonons or spin–orbit coupling", "program": "dft", "known_error": "In our tests HSE06 closed several narrow gaps, of up to 0.3 eV, and an optical one of 0.75 eV. A zero can also be false where the real crystal has a lower symmetry."}, "notes": ["The remaining notes are on the crystal's structure and ground state.", "r²SCAN puts the magnetic metals Cr, Fe and Co too low in energy beside many of their compounds, so one that has been made can seem unstable, most of all where that element is among its competing phases.", "r²SCAN can give a metal moments that are too large, or that the real one lacks, and can choose the wrong order."], "structure": {"cell": {"a": 13.193, "b": 2.618, "c": 6.916, "beta": 113.86}, "sites": [["Fe", "4i", 0.4867, 0, 0.6724], ["Ni", "2a", 0, 0, 0], ["Ni", "4i", 0.1427, 0, 0.6643], ["Ni", "4i", 0.3354, 0, 0.0157], ["Pt", "4i", 0.1822, 0, 0.3164]], "relaxed_in": "r²SCAN", "starting_structure": "a calculated one from the Alexandria database"}, "values": {"band_gap_eV": 0.0}, "ground_state": {"method": "r²SCAN", "program": "dft", "energy_above_hull_meV_per_atom": 128, "band_gap_eV": 0.0, "band_gap_with_spin_orbit_eV": 0.0, "magnetic_order": "ferromagnetic"}, "notes_on_the_results": {"notes": ["Neither spin has a gap at the Fermi level in HSE06."]}, "run_times": {"this_property": ["HSE06 single point with band energies (9 atoms, 144 k-points, bands at 12 k-points, spin-polarised): 2.8 min on 16 vCPUs (Intel Xeon).", "HSE06 single point (9 atoms, 144 k-points, spin-polarised): 39 s on 16 vCPUs (AMD EPYC).", "Together these used 56 vCPU-minutes."]}}